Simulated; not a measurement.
{"formula": "Mg2Au3Zn5", "space_group": "Cmc2_1", "property": "plasma frequency and Fermi velocity", "method": {"name": "r²SCAN", "program": "The DFT code and BoltzTraP2 26.3.1", "known_error": "In our tests on 28 metals, its plasma frequencies missed the measured ones by 13% in the median and were mostly too high, most of all in the magnets Fe and FeSn, at 1.7 and 2.6 times the measured."}, "notes": ["BoltzTraP2 interpolated the bands from 2070 irreducible k-points. The sums over the Fermi surface are at 300 K, without spin–orbit coupling. The plasma frequency is Drude's, unscreened. All electrons are taken to have one mean free path λ, which isn't calculated. Correlations that make electrons heavier are left out."], "values": {"plasma_frequency_eV": 5.53, "rms_fermi_velocity_1e5_m_per_s": 9.18, "resistivity_times_mean_free_path_1e-16_ohm_m2": 15.5, "lowest_plasma_frequency_eV": 4.38, "highest_plasma_frequency_eV": 6.46, "resistivity_times_mean_free_path_along_best_axis_1e-16_ohm_m2": 11.6, "resistivity_times_mean_free_path_along_worst_axis_1e-16_ohm_m2": 22.4}, "structure": {"cell": {"a": 4.32, "b": 25.109, "c": 6.205}, "sites": [["Mg", "4a", 0, 0.0248, 0], ["Mg", "4a", 0, 0.3015, 0.2694], ["Au", "4a", 0, 0.1232, 0.7908], ["Au", "4a", 0, 0.2732, 0.7877], ["Au", "4a", 0, 0.4692, 0.7974], ["Zn", "4a", 0, 0.0915, 0.3819], ["Zn", "4a", 0, 0.1936, 0.0842], ["Zn", "4a", 0, 0.1948, 0.4887], ["Zn", "4a", 0, 0.3777, 0.6], ["Zn", "4a", 0, 0.4304, 0.189]], "relaxed_in": "r²SCAN", "starting_structure": "a calculated one from the Alexandria database"}, "ground_state": {"method": "r²SCAN", "program": "dft", "energy_above_hull_meV_per_atom": 28, "magnetic_order": "none"}, "notes_on_the_results": {"notes": ["The plasma frequency is 6.46 eV along a, 5.56 along c and 4.38 along b, with a root mean square of 5.53. On their own k-mesh, these sums have 0.23 states per eV and atom at the Fermi level.", "The resistivity times λ is 11.6 × 10⁻¹⁶ Ω m² along a, 15.8 along c and 22.4 along b, with a harmonic mean of 15.5."]}, "run_times": {"this_property": ["r²SCAN single point with band energies, 13 runs (20 atoms, 189 k-points): from 58 s (bands at 125 k-points) to 4.3 min (bands at 320 k-points) on 16 vCPUs, summing to 36 min.", "BoltzTraP2, band interpolation and Boltzmann transport, 5 runs (20 atoms, 13 bands): from 13 s (797 irreducible k-points) to 33 s (2,070 irreducible k-points) on 4 vCPUs (AMD EPYC), summing to 98 s.", "Together these used 9.6 vCPU-hours."]}}